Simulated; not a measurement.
{"series": "Si in place of Sc at the grain boundaries of Al3Sc (L12)", "what_changes": "the boundary", "about": "These values are gathered from the members' own records, and the series may have further members that aren't given here. A pair of members is compared in the methods that have both. The methods disagree on it if two put it in opposite orders, each by more than any stated margin, and it's otherwise too close to tell if one is within that margin. Signs are counted likewise. A percentage is null where the mean size is within the margin. Agreement between methods doesn't show that they're right.", "quantities": [{"quantity": "segregation energy, in eV: the guest's lowest form at the boundary less its lowest in the bulk, so negative where it's bound", "methods_and_checks": ["r²SCAN relaxations, from a learned potential's search, with the other methods as single points on those structures, scaled to their own lattices. They're at 0 K, with one guest in a small periodic cell. A guest is kept to its named sort of site, in the bulk too, though it may prefer another. In our tests on 6 cases in conducting compounds, twice the area moved the lowest segregation energy by 0.03 eV on average (3% of the mean size, and at most 0.05 eV), and the change in the work of separation by 0.02 eV on average (2% of the mean size, and at most 0.03 eV). Harder searches on other potentials found a form over 0.05 eV lower, in the bulk or at the boundary, in 1 of 20 random cases, and on the faces in 1 of 20. The wider cells were of NiAl, RuAl and TiN, the searches were in those, ZrN and TaN, and neither had a silicide or an antisite. Too few measurements could be compared to pass or fail our segregation energies in conducting compounds. Against the only one, a loosely measured free energy in NiAl, r²SCAN bound the guest too strongly, by 438% of the measured size."], "members": [{"member": "Σ11 (113)[1-10] symmetric tilt boundary", "r²SCAN": -1.36, "PBEsol": -1.17, "RPBE": -1.13}, {"member": "Σ5 (210)[001] symmetric tilt boundary", "r²SCAN": -1.31, "PBEsol": -1.07, "RPBE": -1.05}, {"member": "Σ3 (112)[1-10] symmetric tilt boundary", "r²SCAN": -2.17, "PBEsol": -2.01, "RPBE": -1.8}, {"member": "Σ5 (310)[001] symmetric tilt boundary", "r²SCAN": -1.41, "PBEsol": -1.33, "RPBE": -1.24}], "agreement": {"margin": 0.05, "all methods": {"on_each_member's_sign": {"agree": 4, "disagree": 0}, "on_each_pair's_order": {"agree": 4, "disagree": 0, "too_close_to_tell": 2}}, "PBEsol against r²SCAN": {"on_each_member's_sign": {"agree": 4, "disagree": 0}, "on_each_pair's_order": {"agree": 4, "disagree": 0, "too_close_to_tell": 2}, "mean_difference": 0.168, "mean_absolute_difference_as_percent_of_the_mean_size": 10.7, "mean_absolute_difference_in_changes_between_members_as_percent_of_their_mean_size": 19.4}, "RPBE against r²SCAN": {"on_each_member's_sign": {"agree": 4, "disagree": 0}, "on_each_pair's_order": {"agree": 4, "disagree": 0, "too_close_to_tell": 2}, "mean_difference": 0.258, "mean_absolute_difference_as_percent_of_the_mean_size": 16.5, "mean_absolute_difference_in_changes_between_members_as_percent_of_their_mean_size": 24.0}}}, {"quantity": "change in the ideal work of separation, in eV for each guest, when the boundary is parted into two free faces, with the guest in its lowest form on or just under either face", "methods_and_checks": ["r²SCAN relaxations, from a learned potential's search, with the other methods as single points on those structures, scaled to their own lattices. They're at 0 K, with one guest in a small periodic cell. A guest is kept to its named sort of site, in the bulk too, though it may prefer another. In our tests on 6 cases in conducting compounds, twice the area moved the lowest segregation energy by 0.03 eV on average (3% of the mean size, and at most 0.05 eV), and the change in the work of separation by 0.02 eV on average (2% of the mean size, and at most 0.03 eV). Harder searches on other potentials found a form over 0.05 eV lower, in the bulk or at the boundary, in 1 of 20 random cases, and on the faces in 1 of 20. The wider cells were of NiAl, RuAl and TiN, the searches were in those, ZrN and TaN, and neither had a silicide or an antisite. Too few measurements could be compared to pass or fail our changes to cohesion in conducting compounds. r²SCAN had the right sign for 0 of 2 guests that mechanical tests find to strengthen NiAl's boundaries, or for 2 of 2 with the guest left where the cut finds it. No other compound was checked."], "members": [{"member": "Σ11 (113)[1-10] symmetric tilt boundary", "r²SCAN": -0.94, "PBEsol": -0.59, "RPBE": -0.77}, {"member": "Σ5 (210)[001] symmetric tilt boundary", "note": "A form that counts on the faces moves three or more of the host's atoms by over 0.6 Å in this narrow cell, so its energy may depend on the coverage. ", "r²SCAN": -0.46, "PBEsol": -0.29, "RPBE": -0.39}, {"member": "Σ3 (112)[1-10] symmetric tilt boundary", "note": "In r²SCAN, on the faces, the cell without the guest is magnetic, which may be an artefact. ", "r²SCAN": -1.04, "PBEsol": -0.98, "RPBE": -0.86}, {"member": "Σ5 (310)[001] symmetric tilt boundary", "r²SCAN": -1.04, "PBEsol": -0.83, "RPBE": -0.89}], "agreement": {"margin": 0.05, "all methods": {"on_each_member's_sign": {"agree": 4, "disagree": 0}, "on_each_pair's_order": {"agree": 5, "disagree": 0, "too_close_to_tell": 1}}, "PBEsol against r²SCAN": {"on_each_member's_sign": {"agree": 4, "disagree": 0}, "on_each_pair's_order": {"agree": 5, "disagree": 0, "too_close_to_tell": 1}, "mean_difference": 0.198, "mean_absolute_difference_as_percent_of_the_mean_size": 22.7, "mean_absolute_difference_in_changes_between_members_as_percent_of_their_mean_size": 49.5}, "RPBE against r²SCAN": {"on_each_member's_sign": {"agree": 4, "disagree": 0}, "on_each_pair's_order": {"agree": 5, "disagree": 0, "too_close_to_tell": 1}, "mean_difference": 0.143, "mean_absolute_difference_as_percent_of_the_mean_size": 16.4, "mean_absolute_difference_in_changes_between_members_as_percent_of_their_mean_size": 19.0}}}]}